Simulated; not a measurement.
{"formula": "In2S3", "space_group": "P6_1", "property": "relaxed structure and formation energy", "method": {"name": "r²SCAN+rVV10", "program": "dft", "known_error": "On compounds with a large volume per atom in our tests, it missed measured formation enthalpies by 0.06 eV per atom and volumes by 1.7% on average. Its competing phases and elements may have used one too. Put on one zero, their energies agreed within 0.13 meV per atom in nine of ten, but about one magnetic run in fifty ended in another state."}, "notes": ["A learned potential took the relaxation's first steps, and DFT finished it. No distortion of lower symmetry was looked for, except any that an order of spins or orbitals brings, so the crystal may be unstable against one.", "The hull is built from a list of measured and predicted phases of these elements, in the same method. Most of those were relaxed by a learned potential and then loosely by DFT, which in a few left the potential's cell as it was.", "A label such as In1 counts that element's sites, in the structure's order.", "The formation energy is relative to fcc In and orthorhombic S₈.", "The gap in r²SCAN+rVV10 is typically 20 to 30% too narrow, by our tests."], "structure": {"cell": {"a": 6.93, "c": 18.528}, "sites": [["In", "6a", -0.0058, 0.2975, 0], ["In", "6a", 0.0231, 0.3545, 0.3597], ["S", "6a", 0.0305, 0.3504, 0.4952], ["S", "6a", 0.0408, 0.3607, 0.1455], ["S", "6a", 0.0716, 0.7306, 0.3558]], "relaxed_in": "r²SCAN+rVV10", "before_relaxation": {"source": "a guess, made by putting other elements into another crystal's structure, and relaxing or resizing it with learned potentials", "space_group": "P6_1", "cell": {"a": 6.99, "c": 18.72}, "sites": [["In", "6a", 0.0049, 0.2973, 0], ["In", "6a", 0.0225, 0.3622, 0.36], ["S", "6a", 0.0161, 0.3503, 0.4942], ["S", "6a", 0.052, 0.3657, 0.1435], ["S", "6a", 0.0658, 0.734, 0.3575]]}}, "values": {"formation_energy_eV_per_atom": -0.731, "energy_above_hull_meV_per_atom": 42, "cohesive_energy_eV_per_atom": 3.64, "band_gap_eV": 2.13, "gap_is_direct": true, "least_direct_gap_eV": 2.13, "density_g_per_cm3": 4.21, "volume_Å3_per_atom": 25.69, "magnetic_order": "none", "dimensions_of_bonding": 3, "is_polar": true, "nearest_neighbours_Å": {"In–S": 2.45}, "neighbours": {"In1": "5 S at 2.48 to 2.72 Å [InS₅ trigonal bipyramid]", "In2": "4 S at 2.45 to 2.51 Å [InS₄, with angles of 93 to 119°]", "S1": "3 In (1 at 2.47, 1 at 2.51 and 1 at 2.53 Å)", "S2": "3 In (1 at 2.45, 1 at 2.50 and 1 at 2.72 Å)", "S3": "3 In (1 at 2.46, 1 at 2.48 and 1 at 2.70 Å)"}, "shortest_distances_of_other_pairs_Å": {"In–In": 3.59}, "lowest_mixture_of_other_formulas": [{"formula": "In11S16", "space_group": "P-4m2", "share_of_atoms": 0.982, "formation_energy_eV_per_atom": -0.751, "structure_is_from": "the Materials Project"}, {"formula": "S", "share_of_atoms": 0.018}], "energy_above_that_mixture_meV_per_atom": 7}, "measured": ["Measured on In2S3 (beta, tetragonal, I41/amd): band gap 2.0 eV (single crystal, optical absorption).", "Measured on In2S3 (I41/amd): band gap 2.12 eV (powder, optical characterisation).", "Measured on In2S3 (I41/amd): band gap 2.1 eV.", "Measured on In2S3 (I41/amd): cohesive energy 3.45 eV per atom (heats of formation).", "Measured on In2S3 (β, I41/amd): density 4.613 g/cm³ (single crystal).", "Measured on In2S3 (β, I41/amd): density 4.63 g/cm³ (300 K).", "Measured on In2S3 (I41/amd): formation enthalpy -355.6 kJ/mol (298 K).", "Measured on In2S3 (I41/amd): formation enthalpy -82.8 kcal/mol (Knudsen mass spectrometry).", "Measured on In2S3 (β, I41/amd): smallest direct gap 2.03 eV (300 K, optical).", "Measured on In2S3 (β, I41/amd): smallest direct gap 2.0 eV (300 K, optical).", "Measured on In2S3 (R-3c): volume 21.83 Å³/atom (diffraction)."], "notes_on_the_results": {"notes": ["Through its 5 S, In1 shares edges with 3 In, and corners with 4 In (In–S–In 107 to 112°). Through its 4 S, In2 shares an edge with 1 In, and corners with 6 In (In–S–In 103 to 112°).", "The crystal lies 42 meV per atom above another structure of this formula, a measured one (COD 4000813) in space group I4_1/amd. That structure has a formation energy of −0.772 eV per atom and 23.7 Å³ per atom, and is listed with 40 atoms in its primitive cell. On its own mesh of k-points, that structure's gap is 1.5 eV in r²SCAN+rVV10.", "No moments survive from a start with parallel spins.", "The band gap is direct, at Γ."]}, "run_times": {"relaxation_and_ground_state": ["The learned potential PET-MAD, first guess at the structure, which DFT may not use (30 atoms): 10 s on 4 vCPUs (Intel Xeon).", "r²SCAN+rVV10 single point, 2 runs (30 atoms): 20 s (54 k-points) and 23 s (32 k-points, spin-polarised) on 16 vCPUs (AMD EPYC).", "r²SCAN+rVV10 relaxation (30 atoms, 32 k-points, 6 steps): 31 s on 16 vCPUs (AMD EPYC).", "r²SCAN+rVV10 single point with band energies, 2 runs (30 atoms, 32 k-points): 13 s (bands at 3 k-points) and 29 s (bands at 30 k-points) on 16 vCPUs (AMD EPYC).", "Together these used 32 vCPU-minutes."]}}